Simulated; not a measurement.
{"formula": "MgTi4O8", "space_group": "P1", "property": "electric field gradients and quadrupole couplings", "method": {"name": "r²SCAN+U (U = 1.4 eV on Ti)", "program": "dft", "known_error": "In our tests on 74 crystals, none a known magnet or with a U, 83 quadrupole couplings lay typically 10% from the measured ones, but small ones can be far off, and in four salts with nearly degenerate d orbitals Fe's Mössbauer splittings were mostly 1.6 to 3 times too large."}, "notes": ["The gradients are for atoms at rest. Vzz is the tensor's principal value of largest size. A coupling is the size of eQVzz/h, for the isotope's tabulated quadrupole moment Q (Stone, IAEA, INDC(NDS)-0833, 2021). A site's number counts its element's sites in the structure's order.", "The gradients are those of the magnetic state, whose order, uneven filling of the orbitals or slight distortion can give a site a gradient or an asymmetry that the structure's symmetry forbids. Where it makes a site's atoms differ, the largest is given. An NQR line leaves out the hyperfine field of that order, which would split it.", "The remaining notes are on the crystal's structure and ground state.", "r²SCAN+U can choose the wrong magnetic order, or give one to a crystal that really has none.", "A U can give moments to a compound with one d electron that really has none, as it does the metal SrVO₃, and VO₂, whose ions really pair.", "With a U, an order of the d orbitals can distort a crystal far more than it really does."], "caution": "Some of these results are doubtful; see the notes after them.", "values": {"sites": {"Mg1": {"Vzz_1e21_V_per_m2": 3.0, "asymmetry": 0.43, "isotope": "25Mg", "quadrupole_coupling_size_MHz": 14.5, "highest_NQR_line_MHz": 4.2}, "Mg2": {"Vzz_1e21_V_per_m2": 2.95, "asymmetry": 0.46, "isotope": "25Mg", "quadrupole_coupling_size_MHz": 14.2, "highest_NQR_line_MHz": 4.1}, "Ti1": {"Vzz_1e21_V_per_m2": -3.1, "asymmetry": 0.93, "Vzz_axis": "along b (towards a neighbouring O)", "isotope": "49Ti", "quadrupole_coupling_size_MHz": 18.5, "highest_NQR_line_MHz": 3.59}, "Ti2": {"Vzz_1e21_V_per_m2": 5.3, "asymmetry": 0.49, "Vzz_axis": "towards a neighbouring O", "isotope": "49Ti", "quadrupole_coupling_size_MHz": 31.7, "highest_NQR_line_MHz": 6.61}, "Ti3": {"Vzz_1e21_V_per_m2": -5.21, "asymmetry": 0.62, "Vzz_axis": "at 49° to its shortest bond (to O)", "isotope": "49Ti", "quadrupole_coupling_size_MHz": 31.1, "highest_NQR_line_MHz": 6.39}, "Ti4": {"Vzz_1e21_V_per_m2": -5.95, "asymmetry": 0.72, "Vzz_axis": "at 54° to its shortest bond (to O)", "isotope": "49Ti", "quadrupole_coupling_size_MHz": 35.5, "highest_NQR_line_MHz": 7.19}, "Ti5": {"Vzz_1e21_V_per_m2": -5.74, "asymmetry": 0.74, "Vzz_axis": "along b (towards a neighbouring O)", "isotope": "49Ti", "quadrupole_coupling_size_MHz": 34.3, "highest_NQR_line_MHz": 6.92}, "Ti6": {"Vzz_1e21_V_per_m2": 5.14, "asymmetry": 0.41, "Vzz_axis": "at 23° to its shortest bond (to O)", "isotope": "49Ti", "quadrupole_coupling_size_MHz": 30.7, "highest_NQR_line_MHz": 6.47}, "Ti7": {"Vzz_1e21_V_per_m2": 3.99, "asymmetry": 0.63, "Vzz_axis": "along b", "isotope": "49Ti", "quadrupole_coupling_size_MHz": 23.8, "highest_NQR_line_MHz": 4.89}, "Ti8": {"Vzz_1e21_V_per_m2": 5.86, "asymmetry": 0.27, "Vzz_axis": "towards a neighbouring O", "isotope": "49Ti", "quadrupole_coupling_size_MHz": 35.0, "highest_NQR_line_MHz": 7.44}, "O1": {"Vzz_1e21_V_per_m2": 1.21, "asymmetry": 0.71, "isotope": "17O", "quadrupole_coupling_size_MHz": 0.75, "highest_NQR_line_MHz": 0.208}, "O2": {"Vzz_1e21_V_per_m2": -0.97, "asymmetry": 0.77, "isotope": "17O", "quadrupole_coupling_size_MHz": 0.598, "highest_NQR_line_MHz": 0.164}, "O3": {"Vzz_1e21_V_per_m2": 2.84, "asymmetry": 0.61, "isotope": "17O", "quadrupole_coupling_size_MHz": 1.76, "highest_NQR_line_MHz": 0.496}, "O4": {"Vzz_1e21_V_per_m2": 2.71, "asymmetry": 0.28, "isotope": "17O", "quadrupole_coupling_size_MHz": 1.68, "highest_NQR_line_MHz": 0.496}, "O5": {"Vzz_1e21_V_per_m2": 1.49, "asymmetry": 0.82, "isotope": "17O", "quadrupole_coupling_size_MHz": 0.922, "highest_NQR_line_MHz": 0.251}, "O6": {"Vzz_1e21_V_per_m2": 2.56, "asymmetry": 0.75, "isotope": "17O", "quadrupole_coupling_size_MHz": 1.58, "highest_NQR_line_MHz": 0.436}, "O7": {"Vzz_1e21_V_per_m2": 2.74, "asymmetry": 0.86, "isotope": "17O", "quadrupole_coupling_size_MHz": 1.7, "highest_NQR_line_MHz": 0.46}, "O8": {"Vzz_1e21_V_per_m2": -2.65, "asymmetry": 0.71, "isotope": "17O", "quadrupole_coupling_size_MHz": 1.64, "highest_NQR_line_MHz": 0.456}, "O9": {"Vzz_1e21_V_per_m2": -1.98, "asymmetry": 0.26, "isotope": "17O", "quadrupole_coupling_size_MHz": 1.22, "highest_NQR_line_MHz": 0.362}, "O10": {"Vzz_1e21_V_per_m2": -1.25, "asymmetry": 0.94, "isotope": "17O", "quadrupole_coupling_size_MHz": 0.774, "highest_NQR_line_MHz": 0.207}, "O11": {"Vzz_1e21_V_per_m2": -1.44, "asymmetry": 0.22, "isotope": "17O", "quadrupole_coupling_size_MHz": 0.891, "highest_NQR_line_MHz": 0.265}, "O12": {"Vzz_1e21_V_per_m2": -0.81, "asymmetry": 0.9, "isotope": "17O", "quadrupole_coupling_size_MHz": 0.502, "highest_NQR_line_MHz": 0.135}, "O13": {"Vzz_1e21_V_per_m2": -2.29, "asymmetry": 0.08, "isotope": "17O", "quadrupole_coupling_size_MHz": 1.42, "highest_NQR_line_MHz": 0.425}, "O14": {"Vzz_1e21_V_per_m2": -2.2, "asymmetry": 0.16, "isotope": "17O", "quadrupole_coupling_size_MHz": 1.36, "highest_NQR_line_MHz": 0.405}, "O15": {"Vzz_1e21_V_per_m2": 3.19, "asymmetry": 0.99, "isotope": "17O", "quadrupole_coupling_size_MHz": 1.97, "highest_NQR_line_MHz": 0.523}, "O16": {"Vzz_1e21_V_per_m2": -3.37, "asymmetry": 0.78, "isotope": "17O", "quadrupole_coupling_size_MHz": 2.08, "highest_NQR_line_MHz": 0.571}}}, "structure": {"cell": {"a": 6.582, "b": 7.713, "c": 7.759, "alpha": 60.29, "beta": 67.76, "gamma": 72.56}, "sites": [["Mg", "1a", 0, 0, 0], ["Mg", "1a", 0.0014, 0.5041, 0.0028], ["Ti", "1a", 0.0609, 0.3903, 0.6934], ["Ti", "1a", 0.0616, 0.8926, 0.6878], ["Ti", "1a", 0.2577, 0.2881, 0.2953], ["Ti", "1a", 0.2649, 0.7902, 0.2905], ["Ti", "1a", 0.4539, 0.0349, 0.7014], ["Ti", "1a", 0.4573, 0.5322, 0.7046], ["Ti", "1a", 0.839, 0.1258, 0.3359], ["Ti", "1a", 0.8403, 0.6284, 0.3346], ["O", "1a", 0.1029, 0.1394, 0.685], ["O", "1a", 0.1162, 0.6227, 0.689], ["O", "1a", 0.1757, 0.5254, 0.3674], ["O", "1a", 0.1792, 0.0256, 0.3592], ["O", "1a", 0.3259, 0.4077, 0.0231], ["O", "1a", 0.3273, 0.9108, 0.0148], ["O", "1a", 0.3761, 0.8153, 0.7021], ["O", "1a", 0.3773, 0.2959, 0.7036], ["O", "1a", 0.5105, 0.1807, 0.3846], ["O", "1a", 0.5139, 0.6806, 0.3752], ["O", "1a", 0.7572, 0.9847, 0.6502], ["O", "1a", 0.7689, 0.4906, 0.6488], ["O", "1a", 0.9155, 0.3684, 0.308], ["O", "1a", 0.9158, 0.8732, 0.304], ["O", "1a", 0.9298, 0.7692, 0.0027], ["O", "1a", 0.9376, 0.273, 0.9924]], "relaxed_in": "r²SCAN+U (U = 1.4 eV on Ti)", "starting_structure": "a calculated one from the Materials Project"}, "ground_state": {"method": "r²SCAN+U", "program": "dft", "energy_above_hull_meV_per_atom": 107, "magnetic_order": "ferrimagnetic", "kind_of_order_is_decided_in_this_method": false}, "notes_on_the_results": {"notes": ["Where the asymmetry is near 1, Vzz's sign and axis say little.", "The remaining notes are on the crystal's structure and ground state.", "The crystal's relaxation began in space group Cm with 13 atoms in the primitive cell, and didn't keep that symmetry.", "Another structure of this formula, one from the Materials Project in space group P1 too but with its atoms arranged differently, lies 29 meV per atom below the crystal.", "Its opposed Ti moments are equal, as in an antiferromagnet, and it counts as ferrimagnetic only because no symmetry relates their sites.", "Against the structure on which the magnetic orders were first compared, the lowest one's relaxation shifts atoms by up to 0.08 Å.", "The electrons with a U may settle in several states, and this is the lowest that a search found in this cell."]}, "run_times": {"this_property": ["r²SCAN+U single point with electric field gradients (26 atoms, 150 k-points, spin-polarised): 2.1 min on 16 vCPUs (AMD EPYC)."]}}